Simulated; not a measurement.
{"formula": "BaNi2Ge2", "space_group": "Pnma", "property": "dilute substitutional solute", "of": {"solute": "Co"}, "method": {"name": "r²SCAN supercell, relaxed in a fixed cell and corrected for its strain", "program": "dft", "known_error": "In pure non-magnetic metals, plain r²SCAN missed 22 measured heats of solution by 0.13 eV on average and up to 0.5, 32 changes of volume by 0.6 Å³ and up to 3.8, with transition metals' the worst, and 18 bindings with a vacancy by 0.07 eV and up to 0.2, and all three heats at saturation were 0.3 to 0.7 eV too high; no compound was checked."}, "notes": ["One atom of Co took the place of one of Ni or Ge or Ba in a supercell of 60 atoms that repeats every 9.3 Å, and the atoms were relaxed in the fixed cell. Each of three unlike sites was calculated."], "structure": {"cell": {"a": 8.301, "b": 11.578, "c": 4.265}, "sites": [["Ba", "4c", 0.1407, 0.25, 0.2429], ["Ni", "8d", 0.1451, 0.5018, 0.8468], ["Ge", "8d", 0.0988, 0.5774, 0.3376]], "relaxed_in": "r²SCAN", "starting_structure": "a calculated one from the Open Quantum Materials Database"}, "values": {"replaces": "Ni", "heat_of_solution_from_its_element_eV": 0.23, "chemical_potential_of_the_replaced_atom_for_that_heat_from_its_element_eV": -0.37, "heat_of_solution_at_saturation_eV": 0.23, "change_of_volume_Å3_per_solute_atom": 1.2}, "ground_state": {"method": "r²SCAN", "program": "dft", "energy_above_hull_meV_per_atom": 0, "magnetic_order": "none"}, "notes_on_the_results": {"notes": ["Its heat of solution on Ni is 0.23 eV, counted from ferromagnetic fcc Co (space group Fm-3m, lower in r²SCAN than its usual form). That is for the growth of the host that favours the solute most, with a chemical potential, counted from the element at 0 K, of −0.37 eV for Ni, in equilibrium with solid BaGe₂ from the Materials Project. The heat would be 1.52 eV on Ge and 3.10 eV on Ba, in the growth that favours each. So those differences needn't be site preferences. The Co prefers the site of Ni to that of Ge by 2.12 eV where the host is grown poorest in Ni or Ba, and the site of Ni to that of Ge by 0.93 eV where it is poorest in Ge. None of the compounds of Co that were calculated would form first in that growth, so the heat at saturation is the same. The higher the heat at saturation, the less dissolves. r²SCAN puts the magnetic metal Co too low in energy beside many of its compounds, so a heat that is counted from it may be some tenths of an eV too high, above all where the solute loses its moment.", "With the Co on Ni, relaxing moves the nearest atoms: 4 Ge by 0.03 Å inwards; 3 Ni by 0.01 Å outwards. The Co stays on the site, and as nearest neighbours has 4 Ge at 2.28 to 2.33 Å and 3 Ni at 2.75 to 2.77 Å. By the cell's stress and the host's bulk modulus, each atom of Co would swell the crystal by 1.2 Å³, or 6% of a mean atom's volume. The Co has next to no moment.", "On Ge the Co would change the volume by +3.9 Å³, has a moment of 1.95 μB, and has 4 Ni at 2.30 to 2.38 Å and 1 Ge at 2.49 Å. On Ba it would change the volume by −7.9 Å³, ends 1.69 Å off the site, has a moment of 1.92 μB, and has 2 Ge at 2.47 Å and 2 Ni at 2.89 Å.", "No site between the atoms was calculated. Each cell was relaxed again after the Co had been pushed 0.3 Å off its place, so that no symmetry could hold it. That gained no more than 0.02 eV. A lower form may still have been missed. Zero-point motion and the entropy of vibrations are left out."]}, "run_times": {"this_property": ["Choice of a supercell: 3 s on 16 vCPUs (AMD EPYC).", "r²SCAN single point, 9 runs: from 1.8 min (20 atoms, 360 k-points) to 23 min (60 atoms, 120 k-points, spin-polarised) on 16 vCPUs (AMD EPYC), summing to 55 min.", "r²SCAN relaxation in a fixed cell, 13 runs (60 atoms, 16 k-points): from 71 s (4 steps) to 7.1 min (spin-polarised, 6 steps) on 16 vCPUs, summing to 47 min.", "Together these used 27 vCPU-hours.", "Its runs, timed or not, include those on the perfect crystal, but not any shared ones behind its elements' energies and its competing phases."]}}